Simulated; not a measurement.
{"formula": "MgAg2Zn2Ga2", "space_group": "C2/m", "property": "electric field gradients and quadrupole couplings", "method": {"name": "r²SCAN", "program": "dft", "known_error": "In our tests on 74 crystals, 83 quadrupole couplings of various elements lay typically 10% from the measured ones, and within 25% four times in five, though small ones can be far off."}, "notes": ["The gradients are for atoms at rest. Vzz is the tensor's principal value of largest size. A coupling is the size of eQVzz/h, for the isotope's tabulated quadrupole moment Q (Stone, IAEA, INDC(NDS)-0833, 2021)."], "caution": "Some of these results are doubtful; see the notes after them.", "values": {"sites": {"Mg": {"Vzz_1e21_V_per_m2": -0.71, "asymmetry": 0.44, "isotope": "25Mg", "quadrupole_coupling_size_MHz": 3.41, "highest_NQR_line_MHz": 0.988}, "Ag": {"Vzz_1e21_V_per_m2": -4.75, "asymmetry": 0.12}, "Zn": {"Vzz_1e21_V_per_m2": -1.59, "asymmetry": 0.91, "isotope": "67Zn", "quadrupole_coupling_size_MHz": 4.68, "highest_NQR_line_MHz": 1.26}, "Ga": {"Vzz_1e21_V_per_m2": -5.92, "asymmetry": 0.63, "Vzz_axis": "towards a neighbouring Ag", "isotope": "69Ga", "quadrupole_coupling_size_MHz": 24.5, "highest_NQR_line_MHz": 13.0}}}, "structure": {"cell": {"a": 8.798, "b": 3.859, "c": 6.907, "beta": 93.54}, "sites": [["Mg", "2a", 0, 0, 0], ["Ag", "4i", 0.43, 0, 0.2983], ["Zn", "4i", 0.1436, 0, 0.4305], ["Ga", "4i", 0.2818, 0, 0.832]], "relaxed_in": "r²SCAN", "starting_structure": "a calculated one from the Alexandria database"}, "ground_state": {"method": "r²SCAN", "program": "dft", "energy_above_hull_meV_per_atom": 71, "magnetic_order": "none"}, "notes_on_the_results": {"notes": ["By Löwdin's projections, Ga's p orbital along the axis of Vzz holds 1.14 electrons, and the two across it 0.90 each on average. These counts move charge from anions to cations, so they compare only between sites with like neighbours, and to about 0.03 electron. In our tests such counts followed large changes of a gradient, but not always those of about 10%.", "At Mg, Ag and Zn, a coarser mesh of k-points may change the gradient by up to a quarter, or by 0.04 × 10²¹ V/m² where it is small.", "Where the asymmetry is near 1, Vzz's sign and axis say little."]}, "run_times": {"this_property": ["r²SCAN single point with electric field gradients, 2 runs (7 atoms): 20 s (1,728 k-points) and 29 s (3,600 k-points) on 16 vCPUs (AMD EPYC).", "r²SCAN single point (7 atoms, 784 k-points): 14 s on 16 vCPUs (AMD EPYC).", "Together these used 17 vCPU-minutes."]}}